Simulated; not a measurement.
{"formula": "MgTaCoIr", "space_group": "F-43m", "property": "Mössbauer parameters", "of": {"nucleus": "193Ir"}, "method": {"name": "r²SCAN", "program": "dft", "known_error": "These runs use the DFT code's usual PAW data, as the ground state did."}, "notes": ["The hyperfine field rests on the calculated magnetic order, leaves out its orbital and dipolar parts, which can be as large, and isn't given as a value. It has hardly been tested at this nucleus, and may be several times off.", "Spin–orbit coupling is left out, which can move the gradients at and beside Ta and Ir. In our tests it moved some heavy elements' by next to nothing, and Bi's in Bi₂Se₃ by over half.", "The gradients are those of the magnetic state, whose order, uneven filling of the orbitals or slight distortion can give a site a gradient or an asymmetry that the structure's symmetry forbids.", "The remaining notes are on the crystal's structure and ground state.", "r²SCAN can give a metal moments that are too large, or that the real one lacks, and can choose the wrong order."], "values": {"sites": {"Ir": {"isomer_shift_mm_per_s": 1.7, "quadrupole_splitting_mm_per_s": -0.14, "Vzz_1e21_V_per_m2": -0.93, "asymmetry": 0, "Vzz_axis": "along ⟨100⟩", "contact_hyperfine_field_T": null}}}, "structure": {"cell": {"a": 6.178}, "sites": [["Mg", "4a", 0, 0, 0], ["Ta", "4b", 0.5, 0.5, 0.5], ["Co", "4c", 0.25, 0.25, 0.25], ["Ir", "4d", 0.75, 0.75, 0.75]], "relaxed_in": "r²SCAN", "starting_structure": "a calculated one from the Alexandria database"}, "ground_state": {"method": "r²SCAN", "program": "dft", "energy_above_hull_meV_per_atom": 0, "magnetic_order": "antiferromagnetic"}, "notes_on_the_results": {"notes": ["The parameters are for atoms at rest. Velocities are for the γ ray of 73 keV. The splitting has the sign of eQVzz, for the ground level's tabulated quadrupole moment Q of +751 mb (Stone, IAEA, INDC(NDS)-0833, 2021).", "At Ir the calculation gives a contact hyperfine field of size 33.2 T.", "By Löwdin's projections in the DFT code, Ir's d orbitals hold 8.15 electrons, and dxy + dx²−y² − (dxz + dyz)/2 − dz² is −0.01, with z along the axis of Vzz. These counts move charge from anions to cations, so they compare only between sites with like neighbours, and to about 0.03 electron. A positive imbalance makes Vzz more positive, but uneven p orbitals, which aren't counted, often outweigh it.", "The isomer shift is against Ir metal, from the density at the nucleus by a straight line that is fitted to the measured shifts of 7 sites. So few sites make the known error itself unsure, and five of them are complex ions, which we calculated in salts of our own choice.", "The structure's symmetry would allow no gradient at Ir, but the magnetic order, or a distortion too slight to be shown, breaks that symmetry."]}, "run_times": {"this_property": ["r²SCAN single point with electric field gradients (8 atoms, 3,380 k-points, spin-polarised): 52 s on 16 vCPUs (Intel Xeon).", "r²SCAN single point with electric field gradients on a coarser k-mesh as a check (8 atoms, 1,694 k-points, spin-polarised): 5.2 min on 4 vCPUs (Intel Xeon).", "r²SCAN single point (8 atoms, 2,048 k-points, spin-polarised): 51 s on 16 vCPUs (AMD EPYC).", "Together these used 48 vCPU-minutes."]}}